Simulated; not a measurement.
{"property": "capture of carriers at a defect's level", "host": "4H-SiC", "formula": "SiC", "space_group": "P6_3mc", "defect": "B on a site of Si next to a vacancy of C", "symbol": "B_Si–v_C", "level": "(+1/0)", "lies_on": "the hexagonal site of C and the quasi-cubic site of Si", "series": ["Capture at the levels of B_Si–v_C in 4H-SiC", "Capture at the (+1/0) level of B_Si in 4H-SiC, alone and with a neighbouring defect", "Capture at the (+1/0) level of v_C in 4H-SiC, alone and with a neighbouring defect"], "method": "Every value is calculated by DFT, and not measured, in our plane-wave PAW DFT code. Each is under its method's name: the screened hybrid HSE06; DD-r²SCAN, which is r²SCAN with a share of 1/ε∞ = 0.151 of unscreened exact exchange; the middle-range hybrid HISS; or plain r²SCAN, whose gap is too narrow. The cell has 160 sites, on r²SCAN's lattice, with a shifted 2×2×2 k-mesh and smooth cutoffs centred on 390 eV (HSE06, DD-r²SCAN, HISS and r²SCAN). Each charge's start came from a search of many sites, shapes and spins in r²SCAN and HSE06, on an earlier build. HSE06 relaxed those starts. To find two states that a downhill path joins, one charge's structure is then given the other charge and relaxed. Each method relaxed both states at those spins, and followed each along the line through the minima, with closed shells kept unpolarised. Lower electronic states were searched for at both minima's structures, and not at the other points. The points take a looser SCF tolerance than the default, which moved a test's energy by under 0.2 meV. Where the carrier leaves its orbital on the defect, the difference of the two curves is extended as a straight line. Levels have Kumagai and Oba's correction (Phys. Rev. B 89, 195205), and count from that method's own band edges. The ions beyond the cell are added, as a second vibration that a point charge displaces, to the relaxation energies, Huang–Rhys factors, light, barriers and cross-sections. Cross-sections follow Alkauskas, Yan and Van de Walle (Phys. Rev. B 90, 075202), on each method's anharmonic curves. All take HSE06's electron–phonon coupling with the bands within 26 meV of the edge, uncorrected for the cell's charge, and a point charge's Sommerfeld factor at HSE06's harmonic mean mass. That analysis is by our own code. There is no spin–orbit coupling, dispersion term, vibrational entropy or narrowing of the gap by vibrations.", "lab_check": {"result": "This kind missed most of the marks that were set before it was compared with measurements. Only its levels passed. The figures are HSE06's, mostly for Si, Ge and GaN, and no gate oxide or silicon nitride was checked.", "levels": "Passed in HSE06 and DD-r²SCAN, and missed in the other two. 55 of 57 were found, and missed by 0.13 eV on average (10% of the gap), and by up to 0.67. DD-r²SCAN's missed by 0.13, HISS's by 0.18 and r²SCAN's by 0.28. Differences within a host missed by 0.14 eV, which is 90% of their mean size, though those over 0.2 eV had the right sign in 93% of pairs. The only three in oxides (Ga₂O₃ and ZnO) were all about 0.4 eV too shallow (34 to 71% of their depth). HSE06's gaps of GaN and AlN are 8% too narrow, and the other hybrids' 5 to 16% too wide. Oxides' gaps may be further off.", "relaxation_energies": "Missed. 20 were too large by 0.17 eV on average (53% of the measured mean), as an offset and not a factor, and the other hybrids' were larger still. In GaN about 0.07 eV of that comes from how the measured ones are defined. Changes within a host were good to 28%, and those over 0.1 eV had the right sign in 96% of pairs. Ten phonon energies were 37% too low, largely as they leave out the ions beyond the cell.", "light": "Missed. All 16 energies were too low, by 0.45 eV on average (17%; DD-r²SCAN's missed by 12% and HISS's by 11%) and by up to 1.3 in ZnO, though changes over 0.2 eV within a host all had the right sign. Ten widths in GaN were within 11% on average, but their order was unreliable.", "cross_sections": "Missed badly. 30 of 44 got a value. The 16 that release under three times their relaxation energy were off by a median factor of 10, and by up to 10⁵. The other 14 were off by a median factor of about 6,000, and by up to 10¹⁰ or more, nearly all too low, as were all 7 at attractive centres.", "barriers": "Missed. The cross-sections' own had a value for only 11, which missed by 0.02 eV on average, or as much as their size. Of the 16 classical barriers on the curves, 8 were under 0.1 eV, and the rest were 0.12 to 2.3 eV. So a high barrier or a small cross-section here doesn't show that the real capture is slow."}, "known_error": "A random sample, of 69 levels of 25 defects, was repeated in HSE06 in a cell about twice as large, at one k-point. In gaps over 2 eV the levels moved by 0.3% of the gap on average, the relaxation energies by 1.5% of their mean and the barriers by 5% of theirs. In narrower gaps those were 1.3%, 7% and 27%, the last mostly in a few cases. Cross-sections typically moved under twofold, but at worst by over 10⁵ (in Ge). By the later, fuller set of those repeats, about one in nine distances between the minima, and one in seven Huang–Rhys factors, moved by 10% or more. Searching 26 crossings in all coordinates changed their barriers by about 20% of their mean, and lowered 5 by over 0.1 eV. In a small cell, VASP's HSE06 repeated 172 sums of the two relaxation energies to 0.3% of their mean in the wider gaps, and to 0.5% in the narrower. In one more it ended in another electronic state, and was 55% higher. A barrier that rests on an extended curve is rough. Searching 61 defects again, with three times the random moves, found a lower state at 7 of their 183 stable charges (4%).", "definitions": "Q is the mass-weighted distance along the straight line from the higher charge's minimum (x = 0) to the lower's (x = 1). A charge's relaxation energy is its energy at the other's structure above its own minimum. Its phonon energy is from the cell's curvature along Q about that minimum, and its Huang–Rhys factor counts the phonons in its relaxation. A barrier on the curves is the least classical energy at which the two states meet, with the carrier at its band's edge. Tunnelling or a crossing off the line can make a real activation energy far lower, and a repulsive centre's field adds to it. Marcus's is (released − λ)²/4λ, for the mean relaxation energy λ, where the two are within twofold. A capture is inverted if it releases more than the final charge's relaxation energy. Light's energies are vertical ones, between the level and that band's edge. They're given where they lie in the gap and both charges keep the carrier on the defect, and don't show that it glows. A width is at half height, for a Gaussian. It takes one vibration along the line for all those in the cell, and so is narrower than they would give wherever soft and stiff ones both take part. A cross-section is for direct capture by many phonons alone, into one final structure, and is the coefficient over √(3kT/m), with the density-of-states mass. It leaves out capture through excited or hydrogen-like states, other vibrations, Auger capture and light, so a real one can be far larger. The carrier is taken to be in its band, though many oxides trap holes by themselves. A host's atom between the sites, with an empty site beside it, has sometimes just swung aside by about 1 Å, with its bonds whole. A small v is a vacancy.", "notes_with_values_in_HSE06_unless_they_name_another_method": ["Some of these results are doubtful; see the notes after them."], "band_gap_eV": {"HSE06": 3.14, "DD-r²SCAN": 3.5, "HISS": 3.68, "r²SCAN": 2.61}, "level_above_valence_band_eV": {"HSE06": 2.11, "DD-r²SCAN": 2.2, "HISS": 2.43, "r²SCAN": 1.69}, "distance_between_the_minima_u½Å": {"HSE06": 1.49, "DD-r²SCAN": 1.49, "HISS": 1.57, "r²SCAN": 1.44}, "longest_move_of_an_atom_Å": {"HSE06": 0.16, "DD-r²SCAN": 0.16, "HISS": 0.17, "r²SCAN": 0.16}, "part_of_each_relaxation_energy_from_ions_beyond_the_cell_eV": 0.09, "states": [{"charge": 1, "net_spin_μB": 0, "structure_in_HSE06": "One B lies 0.46 Å from a 4-fold site of Si, with 3 C at 1.63 Å. A 4-fold site of C is empty, 2.34 Å from the B.", "relaxation_energy_eV": {"HSE06": 0.5, "DD-r²SCAN": 0.52, "HISS": 0.56, "r²SCAN": 0.48}, "phonon_energy_meV": {"HSE06": 40, "DD-r²SCAN": 40, "HISS": 40, "r²SCAN": 40}, "Huang_Rhys_factor": {"HSE06": 11.0, "DD-r²SCAN": 11.0, "HISS": 12.0, "r²SCAN": 10.0}}, {"charge": 0, "net_spin_μB": 1, "structure_in_HSE06": "One B lies 0.46 Å from a 4-fold site of Si, with 3 C at 1.63 to 1.64 Å. A 4-fold site of C is empty, 2.34 Å from the B.", "relaxation_energy_eV": {"HSE06": 0.44, "DD-r²SCAN": 0.47, "HISS": 0.51, "r²SCAN": 0.42}, "phonon_energy_meV": {"HSE06": 39, "DD-r²SCAN": 40, "HISS": 40, "r²SCAN": 39}, "Huang_Rhys_factor": {"HSE06": 9.7, "DD-r²SCAN": 10.0, "HISS": 11.0, "r²SCAN": 9.1}}], "electron_capture": {"reaction": "B_Si–v_C(+1) + e⁻ → B_Si–v_C(0)", "centre": "attractive", "energy_released_eV": {"HSE06": 1.03, "DD-r²SCAN": 1.3, "HISS": 1.25, "r²SCAN": 0.92}, "barrier_rests_on_an_extended_curve_in": "HSE06, DD-r²SCAN and HISS", "barrier_on_the_curves_eV": {"HISS": "0.3 to 0.5, by where the extension begins"}, "Marcus's_barrier_eV": {"HSE06": 0.17, "DD-r²SCAN": 0.33, "HISS": 0.24, "r²SCAN": 0.13}, "emitted_light_eV": {"HSE06": 0.59, "DD-r²SCAN": 0.83, "HISS": 0.74, "r²SCAN": 0.5}, "its_width_at_0_K_eV": {"HSE06": 0.34, "DD-r²SCAN": 0.35, "HISS": 0.36, "r²SCAN": 0.33}, "absorbed_light_that_frees_the_carrier_eV": {"HSE06": 1.54, "DD-r²SCAN": 1.82, "HISS": 1.81, "r²SCAN": 1.4}, "doubts_on_the_cross_section": "An attractive centre often captures much faster through its hydrogen-like states.", "direct_multiphonon_cross_section_at_300_K_cm²": {"HSE06": 4.2e-15, "DD-r²SCAN": 1.3e-16, "r²SCAN": 1.1e-14}, "its_range_among_the_hybrids_in_decades": 1.5, "in_HSE06": {"coupling_eV_per_u½Å": 0.11, "coupling_taken_at": "B_Si–v_C(0)", "Sommerfeld_factor_at_300_K": 9.5, "coefficient_at_300_K_cm³_per_s": 8.2e-08, "cross_section_cm²": {"150 K": 5.5e-15, "450 K": 4.6e-15}, "its_activation_energy_near_300_K_eV": 0.0}}, "hole_capture": {"reaction": "B_Si–v_C(0) + h⁺ → B_Si–v_C(+1)", "centre": "neutral", "energy_released_eV": {"HSE06": 2.11, "DD-r²SCAN": 2.2, "HISS": 2.43, "r²SCAN": 1.69}, "Marcus's_barrier_eV": {"HSE06": 1.42, "DD-r²SCAN": 1.48, "HISS": 1.69, "r²SCAN": 0.86}, "emitted_light_eV": {"HSE06": 1.61, "DD-r²SCAN": 1.68, "HISS": 1.87, "r²SCAN": 1.21}, "its_width_at_0_K_eV": {"HSE06": 0.39, "DD-r²SCAN": 0.39, "HISS": 0.4, "r²SCAN": 0.38}, "absorbed_light_that_frees_the_carrier_eV": {"HSE06": 2.55, "DD-r²SCAN": 2.67, "HISS": 2.94, "r²SCAN": 2.1}, "doubts_on_the_cross_section": "In HSE06 the capture releases over three times its relaxation energy, where one vibration gives far too little, and other routes usually take over.", "direct_multiphonon_cross_section_at_300_K_cm²": {"HSE06": "under 1e-24", "DD-r²SCAN": "under 1e-24", "HISS": "under 1e-24", "r²SCAN": 1e-22}, "in_HSE06": {"coupling_eV_per_u½Å": 0.0023, "coupling_taken_at": "B_Si–v_C(+1)", "Sommerfeld_factor_at_300_K": 1.0}}, "agreement_between_methods": {"the_level_lies": {"in the gap's upper half": "HSE06, DD-r²SCAN, HISS and r²SCAN"}, "the_lower_barrier_on_the_curves_is": {"the electron's": "HSE06, DD-r²SCAN and r²SCAN"}, "the_electron's_capture_is": {"inverted": "HSE06, DD-r²SCAN, HISS and r²SCAN"}, "the_hole's_capture_is": {"inverted": "HSE06, DD-r²SCAN, HISS and r²SCAN"}, "range_of_λ_among_the_hybrids_as_percent_of_its_mean": 12}, "atoms_in_HSE06": {"orbital_that_takes_the_carrier": "By Löwdin's projections at x = 0.5 and one k-point, which can make like atoms differ, it has 41% on Si3 (mostly p), 10% on Si2 (mostly p) and 10% on Si1 (mostly p), and 8% on the half of the atoms that is furthest from the defect.", "bonds_and_near_distances_that_change_most_Å_from_+1_to_0": ["Si2–Si1 3.092 → 2.776", "Si1–B1 3.516 → 3.434", "Si2–B1 3.518 → 3.439", "Si1–C5 1.868 → 1.936", "C4–Si2 1.865 → 1.933", "Si6–C7 1.920 → 1.882", "Si5–C8 1.919 → 1.886", "Si4–C6 1.919 → 1.885", "Si7–C9 1.913 → 1.882"], "shortest_distances_between_a_vacancy's_neighbours_Å": ["Si–Si 3.09 → 2.78 (3.08 in the perfect crystal)", "Si–Si 3.12 → 3.10 (3.08 in the perfect crystal)", "Si–Si 3.12 → 3.10 (3.08 in the perfect crystal)", "Si–B 3.52 → 3.43 (3.08 in the perfect crystal)", "Si–B 3.52 → 3.44 (3.08 in the perfect crystal)", "Si–B 3.54 → 3.54 (3.08 in the perfect crystal)"], "columns": "atom | place at x = 0, in Å from the defect's middle | move to x = 1, in Å | moments at x = 0 and 1, in μB | Bader charges likewise", "nearest_atoms": ["B1 | 0.00 1.10 0.39 | 0.00 0.00 0.00 | 0.00 0.01 | 1.87 1.87", "C1 | -1.41 1.52 -0.32 | 0.01 0.00 -0.01 | 0.00 0.00 | -2.73 -2.73", "C2 | 1.41 1.53 -0.32 | -0.01 0.00 -0.01 | 0.00 0.00 | -2.73 -2.73", "C3 | 0.00 0.72 1.98 | 0.00 -0.01 0.00 | 0.00 0.00 | -2.74 -2.74", "Si1 | 1.54 -2.05 0.22 | -0.16 0.01 0.04 | 0.00 0.10 | 2.29 2.12", "Si2 | -1.55 -2.05 0.22 | 0.16 0.01 0.04 | 0.00 0.10 | 2.29 2.13", "Si3 | 0.00 -1.15 -2.33 | 0.00 0.03 -0.03 | 0.00 0.33 | 2.31 2.09", "C4 | -3.03 -1.10 -0.40 | 0.07 -0.01 0.01 | 0.00 0.00 | -2.82 -2.79", "C5 | 3.03 -1.10 -0.40 | -0.07 -0.01 0.01 | 0.00 0.00 | -2.82 -2.79", "C6 | 1.51 -1.98 2.09 | 0.01 -0.01 0.05 | 0.00 0.03 | -2.83 -2.85", "C7 | 0.00 0.64 -2.88 | 0.00 0.03 -0.06 | 0.00 0.04 | -2.83 -2.86", "C8 | -1.51 -1.98 2.09 | -0.01 -0.01 0.05 | 0.00 0.03 | -2.83 -2.85", "C9 | -1.54 -2.01 -2.90 | 0.00 0.00 -0.04 | 0.00 0.04 | -2.84 -2.86", "Si4 | 3.07 -2.87 2.74 | -0.01 0.00 0.01 | 0.00 0.01 | 2.84 2.85", "Si5 | -3.07 -2.88 2.74 | 0.00 0.00 0.01 | 0.00 0.01 | 2.84 2.85", "Si6 | 0.00 0.66 -4.80 | 0.00 0.01 -0.02 | 0.00 0.02 | 2.85 2.86", "Si7 | -1.53 -2.00 -4.82 | 0.00 0.00 -0.01 | 0.00 0.02 | 2.86 2.87"]}, "curves_in_HSE06": {"columns": "x | Q in u½Å | the cell's energy in eV above its own minimum, of B_Si–v_C(+1) | of B_Si–v_C(0). Brackets mark a point that the curve leaves out, as one charge's electrons are changing their state there or before it, and a dash one that wasn't obtained.", "points": ["-2.44 | -3.65 | 2.603 | –", "-1.80 | -2.70 | 1.404 | –", "-1.19 | -1.78 | 0.604 | (1.404)", "-0.58 | -0.87 | 0.142 | 0.797", "0.00 | 0.00 | 0.000 | 0.351", "0.25 | 0.37 | 0.026 | 0.206", "0.50 | 0.75 | 0.104 | 0.095", "0.75 | 1.12 | 0.233 | 0.025", "1.00 | 1.49 | 0.415 | 0.000", "1.60 | 2.39 | 1.070 | 0.161", "2.14 | 3.20 | 1.953 | 0.636", "2.64 | 3.94 | 3.080 | 1.445", "3.10 | 4.64 | 4.525 | 2.661"]}, "host_crystal": {"primitive_cell_Å": ["3.0779 0.0000 0.0000", "-1.5390 2.6655 0.0000", "0.0000 0.0000 10.0772"], "supercell_matrix": [[0, 4, 0], [2, -1, -1], [-5, -2, 0]], "nearest_image_Å": 12.3, "means_over_directions_in_r²SCAN": {"optical_permittivity": 6.64, "static_permittivity": 10.0, "mean_longitudinal_optical_phonon_meV": 121}, "masses_of_one_band_and_valley_in_HSE06": {"electron": {"density_of_states": 0.35, "harmonic_mean": 0.34}, "hole": {"density_of_states": 1.6, "harmonic_mean": 0.68}}}, "notes_on_the_results": {"notes_with_values_in_HSE06_unless_they_name_another_method": ["This B_Si–v_C(+1) lies 0.05 eV above the lowest that was found at that charge, which lies on the hexagonal site of C and the hexagonal site of Si. The level between the two charges' lowest states, which needs a change of site, is at 2.16 eV from the valence band's edge."]}, "run_times": ["HSE06 relaxation and search for lower electronic states in our DFT code, 3 runs (159 atoms): 20 to 37 s each on one H100.", "HSE06 in our DFT code: both charges' relaxations, the points of both curves, and the searches for lower electronic states (159 atoms): 184 s on one H100.", "HSE06 relaxation of the perfect supercell, and band edges in the primitive cell, in our DFT code (160 atoms): 12 s on one H200.", "HSE06 electron–phonon couplings with the band edges in our DFT code (159 atoms): 100 s on one H100.", "DD-r²SCAN in our DFT code: both charges' relaxations, the points of both curves, and the searches for lower electronic states (159 atoms): 184 s on one H100.", "DD-r²SCAN relaxation of the perfect supercell, and band edges in the primitive cell, in our DFT code (160 atoms): 15 s on one H100.", "HISS in our DFT code: both charges' relaxations, the points of both curves, and the searches for lower electronic states (159 atoms): 311 s on one H100.", "HISS relaxation of the perfect supercell, and band edges in the primitive cell, in our DFT code (160 atoms): 33 s on one H200.", "r²SCAN in our DFT code: both charges' relaxations, the points of both curves, and the searches for lower electronic states (159 atoms): 1,258 s on 32 vCPUs (Intel Xeon).", "r²SCAN relaxation of the perfect supercell, and band edges in the primitive cell, in our DFT code (160 atoms): 17 s on 32 vCPUs (AMD EPYC)."]}